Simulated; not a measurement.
{"formula": "Y2RuZn", "space_group": "Fm-3m", "property": "Bader charges", "method": {"name": "r²SCAN, with Bader's analysis of the density", "program": "our DFT code", "known_error": "In our tests on over 100 crystals, our DFT code's and VASP's mean charges of an element differed by 0.01 e in the median, and by about 0.3 e at most, in perchlorates, where our DFT code's match a calculation with all the electrons."}, "notes": ["A Bader charge is not an oxidation state: in a salt it's usually smaller, and in an alloy it also counts how the atoms share the space.", "Our own script averages the atoms' charges, and gives any maximum of the density on a bond between two like atoms of a non-metal or metalloid to those atoms.", "Electrons between the atoms, as in an electride, count as an atom's unless the density has a maximum there."], "values": {"mean_charges_e": {"Y": 1.5, "Ru": -2.04, "Zn": -0.97}, "mean_basin_volumes_Å3": {"Y": 15.7, "Ru": 29.9, "Zn": 22.1}}, "structure": {"cell": {"a": 6.934}, "sites": [["Y", "8c", 0.25, 0.25, 0.25], ["Ru", "4a", 0, 0, 0], ["Zn", "4b", 0.5, 0.5, 0.5]], "relaxed_in": "r²SCAN", "starting_structure": "a calculated one from the Open Quantum Materials Database"}, "ground_state": {"method": "r²SCAN", "program": "our DFT code", "energy_above_hull_meV_per_atom": 29, "magnetic_order": "none"}, "notes_on_the_results": {"notes": ["The remaining notes are on the crystal's structure and ground state.", "The crystal lies 29 meV per atom above another structure of this formula, one from OQMD in space group P4/mmm."]}, "run_times": {"this_property": ["Our DFT code, r²SCAN single point with Bader charges (4 atoms, 14×14×14 k-mesh): 13 s on 4 vCPUs (Intel Xeon)."]}}